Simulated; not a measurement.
{"material": "amorphous SiO₂/largely crystalline HfO₂ with an oxide layer of 50% B and 50% Ce", "family": "dipole layers between amorphous silica and largely crystalline hafnia", "design": {"dopant": "B", "codopant": "Ce", "share": 50}, "added_cations_1e14_per_cm2": {"B": 3.63, "Ce": 3.63}, "method": "Learned potentials made this structure. NEP89 quenched the two films, and PET-MAD relaxed them, and then, with every mass set to 25 u, melted the middle of the stack at 5000 K, held it at 3200 K for 4.5 ps, cooled it to 1400 K in 9 ps and then to 100 K, and relaxed it. r²SCAN at 500 eV (PAW, Γ point, dipole correction) then relaxed it for up to 12 steps, towards 0.12 eV/Å. Atoms tagged 0 stayed where the potentials put them, and those tagged 2 moved as one body. The undoped stacks' and crystalline oxides' values were calculated beforehand in the DFT code, with the same PAW files. A threshold shift is the vacuum step of a blank, which is the same stack with a layer of HfO₂, less this stack's.", "check_against_measurements": "This method missed its check: for six elements, differences between mean shifts were 0.32 V off, where 0.25 was allowed and predicting no change gives 0.44. That supports a large change's direction, and not its size. The other quantities are unchecked. No measured shift was compared for B. No measured shift was compared for Ce.", "limits": "There is no silicon channel, gate metal or fixed charge, and the layer was put at the interface by hand. The potentials have no explicit long-range electrostatics. PET-MAD's energies favour large dipoles more than r²SCAN's do, so it probably exaggerates differences between layers. The slab's free faces can set its gap. The melt's height is fixed by an assumed volume for each oxide, which the added thickness mostly repeats.", "note": "This is one small glass. Its step scatters from glass to glass by 0.6 to 1.2 V, depending on the layer, so only the mean of many is a prediction. A state's shares are as the DFT code divides it among the atoms, and another division would give other shares.", "zero_of_the_shifts": "The blank only adds HfO₂ to HfO₂, which should shift nothing, yet its vacuum step lies 0.26 ± 0.05 V from that of the stack with no layer, for an unknown cause. So the zero of these shifts is unsure by about that much, and those from the blank were mostly more negative than the measured ones.", "threshold_shift_of_all_cells_V": {"mean": -0.518, "standard_error": 0.064, "cells": 124, "mean_from_the_stack_with_no_layer": -0.257}, "r2SCAN": {"vacuum_step_hafnia_less_silica_eV": -0.177, "slab_gap_eV": 0.334, "highest_filled_state_shares": {"Si": 0.0, "O": 0.96, "Hf": 0.04, "Ce": 0.0, "B": 0.0}, "lowest_empty_state_shares": {"Si": 0.0, "O": 0.04, "Hf": 0.0, "Ce": 0.95, "B": 0.0}, "threshold_shift_V": -1.439, "largest_force_left_eV_per_angstrom": 0.11, "dopants": {"B": {"effective_coordination_number": 2.99, "oxygen_bond_angstrom": 1.372, "share_of_its_oxygens_on_Si": 0.08, "share_of_its_oxygens_on_Hf": 0.75}, "Ce": {"effective_coordination_number": 5.11, "oxygen_bond_angstrom": 2.224, "share_of_its_oxygens_on_Si": 0.45, "share_of_its_oxygens_on_Hf": 0.59}}, "Si_O_Si_bridges": 41, "oxygens_on_one_Si": 14, "O_O_bonds": 0}, "structure_from_the_learned_potentials": {"cell_angstrom": [10.5, 10.5, 29.0], "elements": "Si O Si O O O O O O Si O O O O Si Si O Si O Si O O O O Si O Si Si O O Si O O Si Si Si O O O Si O Si O O O Si Si Si Si O O O O O O O O O O O Si Si O O Si O O Si O O O O Hf O O O O O O O O O O O Hf Hf Hf O Hf O O O O O Hf Hf O O Hf O Hf O O O Hf O O O O Hf Hf O O Hf O O O O Hf Hf O O Hf Hf O O Hf O O Hf O O O Hf Hf O O O Hf O Hf O Hf O O Ce O O O B O O B O O O O O O O B Ce B Ce Ce O", "tags": "1110101011001010111000011000011000001001101011011110011011100010000111001111212221121112122211122121222212112221222121112112111221111221122122221111111111111111111111", "positions_angstrom": [[5.08, 8.55, 12.02], [0.107, 0.975, 10.53], [1.073, 0.847, 14.864], [9.895, 1.526, 6.206], [0.356, 3.873, 14.955], [2.95, 8.216, 5.484], [4.233, 9.568, 12.947], [3.954, 6.67, 8.909], [8.993, 4.841, 11.606], [9.941, 0.951, 12.041], [7.539, 0.433, 5.438], [5.524, 9.154, 5.409], [0.382, 0.965, 13.36], [8.316, 4.594, 7.85], [8.025, 9.172, 11.365], [4.426, 3.384, 8.732], [6.751, 9.604, 15.746], [7.234, 4.463, 9.052], [1.994, 2.609, 10.436], [0.412, 2.685, 6.749], [1.203, 8.597, 7.395], [1.874, 0.763, 8.373], [1.94, 2.366, 6.333], [7.155, 5.764, 10.073], [8.011, 6.139, 11.438], [10.326, 4.081, 6.184], [7.068, 9.426, 5.879], [8.041, 10.284, 8.479], [0.317, 2.795, 8.378], [5.028, 8.643, 10.38], [3.286, 2.902, 11.359], [9.375, 7.399, 7.429], [2.1, 6.208, 6.978], [9.219, 7.242, 5.812], [4.06, 9.236, 6.138], [2.875, 1.327, 7.183], [3.699, 1.763, 12.366], [3.12, 4.274, 8.403], [8.546, 5.795, 5.487], [8.092, 3.445, 11.553], [6.68, 9.053, 12.31], [1.636, 7.568, 6.205], [8.541, 7.65, 11.186], [5.764, 4.244, 8.378], [7.717, 3.214, 9.984], [6.115, 2.6, 15.685], [8.265, 1.59, 6.314], [4.02, 8.265, 9.158], [1.427, 7.642, 10.319], [6.253, 5.273, 18.021], [7.673, 9.985, 10.01], [0.289, 7.352, 5.279], [3.415, 0.221, 6.14], [7.337, 6.259, 12.938], [2.576, 8.654, 9.774], [9.588, 9.929, 8.143], [5.886, 1.666, 14.364], [4.51, 3.114, 10.315], [9.132, 10.035, 12.161], [7.849, 1.303, 7.893], [10.303, 8.498, 8.193], [2.657, 5.803, 8.453], [1.6, 6.15, 9.649], [7.112, 9.356, 7.511], [8.732, 4.411, 6.306], [4.313, 8.902, 7.69], [8.168, 8.371, 5.278], [1.048, 1.758, 9.434], [3.341, 4.513, 14.543], [0.026, 8.172, 9.731], [4.19, 2.051, 7.829], [7.878, 3.098, 5.813], [4.176, 1.284, 18.052], [9.2, 8.361, 18.759], [6.019, 0.004, 17.815], [2.524, 1.516, 14.799], [0.711, 4.276, 23.721], [6.339, 7.758, 18.584], [4.212, 4.276, 23.721], [0.712, 9.525, 23.722], [9.464, 1.867, 21.712], [4.734, 2.43, 16.495], [0.682, 5.423, 20.029], [7.712, 9.524, 23.721], [9.61, 4.015, 19.738], [4.817, 6.561, 17.442], [6.062, 4.265, 19.709], [4.214, 9.525, 23.722], [5.896, 9.398, 19.698], [5.963, 9.842, 21.902], [5.961, 1.869, 21.712], [9.464, 9.842, 21.901], [0.857, 8.558, 17.878], [7.461, 0.096, 19.976], [1.809, 5.157, 15.908], [2.462, 8.374, 23.292], [4.209, 7.084, 23.659], [5.712, 2.458, 18.893], [9.463, 3.125, 23.294], [3.911, 8.238, 18.034], [4.213, 5.71, 22.191], [7.715, 4.275, 23.722], [7.715, 7.083, 23.662], [4.214, 1.835, 23.669], [0.908, 1.664, 18.204], [2.462, 4.594, 21.903], [2.898, 2.559, 18.78], [9.364, 7.82, 14.52], [9.463, 4.589, 21.899], [5.963, 3.124, 23.295], [9.463, 8.374, 23.293], [7.742, 5.611, 20.122], [0.713, 7.083, 23.666], [4.214, 0.463, 22.196], [2.457, 7.12, 21.708], [4.386, 0.119, 19.898], [0.713, 1.834, 23.668], [4.186, 5.055, 20.019], [7.549, 1.613, 18.628], [4.172, 0.777, 14.011], [2.464, 1.872, 21.714], [7.783, 3.096, 19.982], [2.468, 8.958, 16.895], [2.463, 3.126, 23.296], [3.122, 5.41, 17.548], [2.383, 0.366, 17.621], [2.293, 4.419, 19.291], [5.964, 4.592, 21.904], [5.964, 7.118, 21.71], [8.108, 6.746, 18.444], [1.108, 3.886, 17.405], [5.456, 6.79, 15.552], [10.435, 10.484, 18.925], [7.714, 0.46, 22.194], [0.712, 5.712, 22.192], [6.699, 3.716, 12.331], [9.154, 5.003, 18.025], [7.713, 1.833, 23.664], [0.714, 0.462, 22.195], [4.438, 10.194, 16.062], [7.715, 5.709, 22.192], [9.466, 7.117, 21.71], [5.963, 8.375, 23.292], [2.464, 9.846, 21.905], [8.239, 6.884, 16.333], [5.49, 4.997, 13.499], [4.902, 7.073, 12.645], [8.937, 2.213, 12.152], [9.41, 2.399, 18.219], [10.318, 9.152, 18.562], [0.042, 6.286, 15.888], [3.085, 4.332, 12.181], [5.734, 10.049, 16.504], [1.565, 5.63, 13.604], [1.42, 9.729, 15.092], [1.368, 7.779, 11.902], [7.418, 2.163, 16.592], [2.438, 7.257, 15.652], [6.486, 4.105, 15.174], [0.767, 2.907, 19.843], [2.601, 4.792, 13.399], [6.99, 7.882, 14.568], [9.424, 6.991, 15.638], [9.454, 3.597, 16.246], [1.101, 7.767, 13.959], [0.212, 1.419, 16.126]]}, "structure_after_r2SCAN": {"cell_angstrom": [10.5, 10.5, 29.0], "elements": "Si O Si O O O O O O Si O O O O Si Si O Si O Si O O O O Si O Si Si O O Si O O Si Si Si O O O Si O Si O O O Si Si Si Si O O O O O O O O O O O Si Si O O Si O O Si O O O O Hf O O O O O O O O O O O Hf Hf Hf O Hf O O O O O Hf Hf O O Hf O Hf O O O Hf O O O O Hf Hf O O Hf O O O O Hf Hf O O Hf Hf O O Hf O O Hf O O O Hf Hf O O O Hf O Hf O Hf O O Ce O O O B O O B O O O O O O O B Ce B Ce Ce O", "tags": "1110101011001010111000011000011000001001101011011110011011100010000111001111212221121112122211122121222212112221222121112112111221111221122122221111111111111111111111", "positions_angstrom": [[5.05, 8.489, 11.962], [0.073, 0.927, 10.474], [1.031, 0.632, 14.767], [9.895, 1.526, 6.206], [0.278, 3.675, 14.779], [2.95, 8.216, 5.484], [4.164, 9.492, 12.845], [3.954, 6.67, 8.909], [8.997, 4.782, 11.57], [9.918, 0.87, 11.98], [7.539, 0.433, 5.438], [5.524, 9.154, 5.409], [0.385, 0.823, 13.265], [8.316, 4.594, 7.85], [7.996, 9.113, 11.334], [4.426, 3.384, 8.732], [6.748, 9.43, 15.589], [7.235, 4.426, 9.034], [1.994, 2.541, 10.44], [0.412, 2.685, 6.749], [1.203, 8.597, 7.395], [1.874, 0.763, 8.373], [1.94, 2.366, 6.333], [7.146, 5.722, 10.05], [8.007, 6.071, 11.4], [10.326, 4.081, 6.184], [7.068, 9.426, 5.879], [8.041, 10.284, 8.479], [0.317, 2.795, 8.378], [5.045, 8.625, 10.332], [3.308, 2.822, 11.327], [9.375, 7.399, 7.429], [2.1, 6.208, 6.978], [9.219, 7.242, 5.812], [4.06, 9.236, 6.138], [2.875, 1.327, 7.183], [3.707, 1.748, 12.398], [3.12, 4.274, 8.403], [8.546, 5.795, 5.487], [8.104, 3.378, 11.504], [6.654, 8.968, 12.276], [1.636, 7.568, 6.205], [8.525, 7.589, 11.18], [5.764, 4.244, 8.378], [7.731, 3.166, 9.937], [6.164, 2.21, 15.352], [8.265, 1.59, 6.314], [4.015, 8.262, 9.139], [1.429, 7.638, 10.281], [6.095, 4.954, 17.728], [7.651, 9.948, 9.995], [0.289, 7.352, 5.279], [3.415, 0.221, 6.14], [7.297, 6.135, 12.882], [2.57, 8.658, 9.744], [9.588, 9.929, 8.143], [6.066, 1.313, 14.004], [4.533, 3.033, 10.293], [9.099, 9.968, 12.126], [7.849, 1.303, 7.893], [10.303, 8.498, 8.193], [2.657, 5.803, 8.453], [1.583, 6.146, 9.624], [7.112, 9.356, 7.511], [8.732, 4.411, 6.306], [4.313, 8.902, 7.69], [8.168, 8.371, 5.278], [1.033, 1.735, 9.421], [3.28, 4.336, 14.426], [0.014, 8.174, 9.734], [4.19, 2.051, 7.829], [7.878, 3.098, 5.813], [4.055, 1.046, 17.849], [9.235, 8.071, 18.565], [5.843, -0.286, 17.586], [2.465, 1.304, 14.749], [0.51, 4.004, 23.406], [6.357, 7.472, 18.263], [4.012, 4.005, 23.406], [0.511, 9.254, 23.406], [9.264, 1.595, 21.396], [4.712, 1.824, 15.989], [0.452, 5.149, 19.721], [7.512, 9.252, 23.405], [9.449, 3.646, 19.526], [4.765, 6.294, 17.222], [5.903, 3.98, 19.433], [4.013, 9.253, 23.406], [5.645, 9.04, 19.417], [5.763, 9.57, 21.586], [5.76, 1.597, 21.397], [9.263, 9.57, 21.585], [0.942, 8.242, 17.828], [7.253, -0.247, 19.674], [1.7, 4.921, 15.767], [2.261, 8.103, 22.977], [4.009, 6.813, 23.344], [5.578, 2.233, 18.488], [9.263, 2.853, 22.979], [3.958, 8.022, 17.996], [4.012, 5.438, 21.876], [7.514, 4.004, 23.407], [7.514, 6.811, 23.346], [4.013, 1.563, 23.353], [0.814, 1.349, 18.052], [2.262, 4.322, 21.588], [2.781, 2.362, 18.453], [9.326, 7.64, 14.368], [9.263, 4.317, 21.584], [5.762, 2.853, 22.98], [9.263, 8.102, 22.977], [7.558, 5.312, 19.82], [0.512, 6.811, 23.35], [4.014, 0.191, 21.88], [2.256, 6.849, 21.392], [4.214, -0.105, 19.606], [0.513, 1.562, 23.352], [4.038, 4.812, 19.734], [7.4, 1.292, 18.393], [4.178, 0.652, 13.991], [2.264, 1.6, 21.398], [7.585, 2.783, 19.715], [2.502, 8.688, 16.797], [2.262, 2.855, 22.981], [3.022, 5.199, 17.351], [2.308, 0.103, 17.379], [2.125, 4.189, 19.087], [5.764, 4.32, 21.588], [5.763, 6.846, 21.394], [8.115, 6.483, 18.25], [0.951, 3.691, 17.222], [5.464, 6.509, 15.331], [10.51, 10.157, 18.892], [7.514, 0.188, 21.879], [0.512, 5.44, 21.876], [6.702, 3.645, 12.262], [8.982, 4.646, 17.783], [7.512, 1.561, 23.348], [0.514, 0.19, 21.88], [4.368, 9.682, 15.775], [7.514, 5.437, 21.877], [9.266, 6.846, 21.394], [5.762, 8.103, 22.976], [2.263, 9.574, 21.589], [8.207, 6.637, 16.139], [5.416, 4.869, 13.405], [4.893, 6.994, 12.552], [8.938, 2.15, 12.116], [9.302, 2.02, 18.056], [10.38, 8.832, 18.476], [0.044, 6.173, 15.755], [3.13, 4.294, 12.07], [5.636, 9.737, 16.295], [1.511, 5.463, 13.462], [1.319, 9.506, 15.008], [1.427, 7.738, 11.862], [7.4, 1.819, 16.338], [2.494, 7.06, 15.495], [6.374, 3.782, 14.988], [0.67, 2.638, 19.631], [2.573, 4.663, 13.282], [6.987, 7.74, 14.427], [9.388, 6.799, 15.471], [9.358, 3.295, 16.07], [1.094, 7.596, 13.894], [0.114, 1.176, 15.995]]}, "run_times": ["melt and quench of 2 cells with the learned potential PET-MAD, 64 runs (166 atoms): 3,548 to 6,232 s each on 4 vCPUs (AMD EPYC, Intel Xeon).", "r²SCAN relaxation, 127 runs (166 atoms): 503 to 9,206 s each on 16 vCPUs (AMD EPYC, Intel Xeon).", "HSE06 single point, 4 runs (166 atoms): 653 to 1,732 s each on 16 vCPUs (AMD EPYC, Intel Xeon)."]}